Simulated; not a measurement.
{"fragment": "Cl", "formula": "Cl", "covered_by": "B*, 26 in the cell, or 23.4 a nm²", "face": "Mo(321)", "about": "Part of a network of reactions for the thermal atomic layer deposition of Mo on itself. The slab was cut from the crystal at rev-vdW-DF2's lattice (a = 3.149 Å), and is 8.2 Å thick, with its lowest 45% of atoms held. It has narrow (110) terraces, between close-packed steps. In rev-vdW-DF2's tests of this slab with Cl, CO and an adatom, a finer k-mesh than the energies' moved an energy of adsorption by up to 0.02 eV (0.9%), a wider cell (where the site was the same) by 0.010 eV (0.5%), and more held layers by 0.007 eV (0.4%), where the percentages are of those energies' mean size.", "method": "Plane-wave PAW DFT in our DFT code. rev-vdW-DF2 made the structures and vibrations, from starts that learned potentials proposed, and r²SCAN+rVV10, optB88-vdW and RPBE are single points on those structures. optB88-vdW is close kin to rev-vdW-DF2, so their agreement shows little. RPBE has no dispersion, so it binds large fragments too weakly, to the slab and to each other. A star marks what is adsorbed. Energies are electronic, with no zero-point energy unless they say so. PET-MAD ran with D3 dispersion. The slab is Mo66, with its lowest 30 atoms held, in a cell of 1.11 nm² by 25 Å, with a dipole correction. Its k-mesh is 2×2 shifted for structures and 3×3 for energies, which are extrapolated from a Gaussian smearing of 0.2 eV. Each energy had a search for lower electronic states. rev-vdW-DF2's also tested for a magnet, and the other methods have spin only where it found one. In a bond or a structure the slab's atoms are marked (s) and the layer's (l), and z is from the slab's highest atom under the layer alone. Atoms count as bonded within 1.22 times the sum of their covalent radii plus 0.1 Å, and hollows of different stacking aren't told apart. Wavenumbers are with the slab held still, so by the reduced mass the stretch of a bond to one of its atoms is too low, by up to about half where that atom is much the lighter. The layer is held still too, so the stretch of a heavy atom's bond to one of its light atoms can be several times too low. The layer serves as the surface. Its atoms stay near their places in the lowest arrangement found in which all touch the slab, and none of the slab's moves by over about 1.8 Å. Each energy is taken against that layer alone. Whatever the equation names is added to the whole layer. Whether such a layer would form, or last at a process's temperature, isn't tested here.", "the_layer_alone_in_rev-vdW-DF2": {"copies_by_their_bonds": {"B to 3 Mo": 17, "B to 4 Mo": 5, "B to 5 Mo": 3, "B to 2 Mo": 1}, "contacts_of_bonding_length_between_copies": {"B–B": 41}, "it_rebuilds_the_face": "It moves atoms of the slab by up to about 1.4 Å."}, "known_errors": ["Against 9 binding energies of H, O and small molecules on Ru, Rh and Ir, derived from measurements, the mean absolute error was 0.33 eV (29% of the mean size) in rev-vdW-DF2, 0.49 (43%) in r²SCAN+rVV10, 0.33 (29%) in optB88-vdW and 0.29 (25%) in RPBE. In rev-vdW-DF2, all of them were too strong. RPBE's error is mostly that of NH₃ and two alkanes, which it binds too weakly or not at all. In rev-vdW-DF2, 7 differences between them of over 0.2 eV (0.61 on average) were 25% off, and 100% had the right sign. So rev-vdW-DF2 missed our pass mark (0.2 eV and 25%, with differences under 50% off and 85% right in sign). Trends between faces are barely tested. No measured case had a halogen, a precursor or a large ligand, or was on Mo or a compound.", "That check is of clean faces. Among spectators only two values were checked, water's binding among O on Ru and CO's barrier to burning among O on Rh (with 0.44 of a layer, against the measured 0.5), and the mean absolute error was 0.18 eV (20% of the mean size) in rev-vdW-DF2, 0.33 (37%) in r²SCAN+rVV10, 0.18 (21%) in optB88-vdW and 0.27 (30%) in RPBE. These are too few for a pass.", "A lower arrangement may exist. A fragment that is no step's reactant has seldom had such a start.", "Of 161 random states and tops on covered faces, a search twice as long from another seed found one lower by over 0.1 eV for 29 (18%), by 1.12 eV at most, and only a higher one for 25. It found one for 1 of the 2 that had none.", "In 14 random cases with no spin in the narrower cells, VASP's r²SCAN+rVV10 gave the saddles' heights over their two ends within 0.008 eV of this program's on average (1.0% of their mean size), and 0.04 eV at worst."], "search": "The learned potential PET-MAD relaxed 32 starts. Another learned potential relaxed the lowest again, with more starts. DFT relaxed 5 of the proposed structures.", "reaction": "Cl(g) → Cl*", "its_energy_eV": {"covered": {"rev-vdW-DF2": -3.06, "r²SCAN+rVV10": -3.01, "optB88-vdW": -3.15, "RPBE": -2.67, "range": "0.48 eV, 16% of their mean size (0.14 eV without RPBE)", "signs": "agree"}, "clean": {"rev-vdW-DF2": -4.7, "r²SCAN+rVV10": -4.9, "optB88-vdW": -4.68, "RPBE": -4.27}}, "rise_from_the_clean_face_eV": {"r²SCAN+rVV10": 1.88, "optB88-vdW": 1.53, "RPBE": 1.61, "signs": "agree"}, "in_rev-vdW-DF2": {"bonded": "Cl to 1 B", "bonded_on_the_clean_face": "Cl to 2 Mo", "bonds_to_the_slab_Å": {"Cl1–B(l)": [1.76]}, "bader_charge_e": -0.67, "work_function_eV": {"the_layer_alone": 5.23, "with_it": 5.42}, "structure_Å": "Cl1 0.00 0.00 3.38; B(l) -0.14 -0.03 1.63"}, "notes_on_the_results": {"doubts": ["Cl* moves an atom of the slab or the layer by 0.88 Å, so it doesn't simply lie on the face as that was cut."]}, "run_times": ["a search for a fragment's layers with the learned potential PET-MAD (92 atoms): 2,033 s on 16 vCPUs (AMD EPYC).", "anneals by molecular dynamics, and relaxations with a learned potential, and not DFT (92 atoms): 114 s on one shared H100.", "relaxations with a learned potential, and not DFT, 2 runs (92 to 93 atoms): 2 to 6 s each on one shared H100.", "rev-vdW-DF2 relaxation of a slab in our DFT code, 10 runs (92 to 93 atoms): 84 to 224 s each on 16 vCPUs (AMD EPYC, Intel Xeon).", "rev-vdW-DF2 single point on a slab in our DFT code, with a search for lower electronic states, 7 runs (92 to 93 atoms): 32 to 615 s each on 16 vCPUs (AMD EPYC, Intel Xeon).", "a search for a fragment's poses with the learned potential PET-MAD (93 atoms): 88 s on 16 vCPUs (Intel Xeon).", "r²SCAN+rVV10 single point on a slab in our DFT code, with a search for lower electronic states, 3 runs (92 to 93 atoms): 160 to 341 s each on 16 vCPUs (AMD EPYC, Intel Xeon).", "optB88-vdW single point on a slab in our DFT code, with a search for lower electronic states, 3 runs (92 to 93 atoms): 81 to 284 s each on 16 vCPUs (Intel Xeon).", "RPBE single point on a slab in our DFT code, with a search for lower electronic states, 3 runs (92 to 93 atoms): 51 to 192 s each on 16 vCPUs (AMD EPYC, Intel Xeon).", "rev-vdW-DF2 force constants of an adsorbate by finite differences in our DFT code (93 atoms): 247 s on 16 vCPUs (Intel Xeon)."]}